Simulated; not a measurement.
{"step": "CH2NH* → CHNH* + H*", "face": "NiSi(010)", "about": "Part of a network of reactions for the thermal atomic layer deposition of NiSi on itself. The slab was cut from the crystal at rev-vdW-DF2's lattice (a = 5.156, b = 3.364, c = 5.600 Å), and is 6.7 Å thick, with its lowest 40% of atoms held and Ni and Si outermost. In rev-vdW-DF2 its surface energy is 16% above that of the lowest face that was tried, (111), at chemical potentials midway between those of the film's equilibria with its two neighbouring solids. In rev-vdW-DF2's tests of this slab with Cl, CO and an adatom, a finer k-mesh than the energies' moved an energy of adsorption by up to 0.01 eV (0.9%), a wider cell (where the site was the same) by 0.05 eV (3.9%), and more held layers by 0.03 eV (2.3%), where the percentages are of those energies' mean size. Large adsorbates in the wide cell also shift the top atoms sideways, by up to 0.5 Å, which those tests don't cover. ", "method": "Plane-wave PAW DFT in our DFT code. rev-vdW-DF2 made the structures and vibrations, from starts that learned potentials proposed, and r²SCAN+rVV10, optB88-vdW and RPBE are single points on those structures. optB88-vdW is close kin to rev-vdW-DF2, so their agreement shows little, and RPBE has no dispersion, so it binds large fragments too weakly. A star marks what is adsorbed. Each fragment is alone in its cell on a clean face, where a film that grows is crowded and rough. Energies are electronic, with no zero-point energy unless they say so. The slab is Ni40Si40, with its lowest 32 atoms held, in a cell of 1.16 nm² by 22.5 Å, with a dipole correction. Its k-mesh is 2×2 shifted for structures and 3×3 shifted for energies, which are extrapolated from a Gaussian smearing of 0.2 eV. Each energy had a search for lower electronic states. rev-vdW-DF2's also tested for a magnet, and the other methods have spin only where it found one. Wavenumbers are with the slab held still, so by the reduced mass the stretch of a bond to one of its atoms is too low, by up to about half where that atom is much the lighter. Reactants and products are each at their lowest found, and apart, from runs that aren't among those timed here. Free molecules and solids were relaxed in rev-vdW-DF2 too, in cells and meshes of their own, and each method has one cutoff for them and the slab. Atoms count as bonded within 1.22 times the sum of their covalent radii plus 0.1 Å, and hollows of different stacking aren't told apart.", "search": "The learned potential PET-MAD began 18 scans and 40 guesses with the bonds half made, and refined the lowest, which it also tried at 24 other places. Another learned potential climbed from 32 copies of the lowest tops. DFT tried 3 of the lowest paths, and a lower one may exist. Moves between sites and conformers are taken to be faster than the step. One calculator jumped between all these structures, which is the likely cause of any warning on its trajectory's energy.", "known_errors": ["Against 15 barriers of small molecules on Ru, Rh, Ir and NiAl, derived from measurements (three are those of functionals that match molecular beams, one of them RPBE), the mean absolute error was 0.41 eV (46% of the mean size) in rev-vdW-DF2, 0.50 (55%) in r²SCAN+rVV10, 0.35 (39%) in optB88-vdW and 0.16 (18%) in RPBE. On average rev-vdW-DF2 put the 7 from the gas 0.56 eV (77%) too low, the 5 splittings on the surface 0.29 eV (31%) too low and the 3 recombinations 0.28 eV (22%) too high. In rev-vdW-DF2, 29 differences between them of over 0.2 eV (0.87 on average) were 58% off, and 86% had the right sign. So rev-vdW-DF2 missed our pass mark (0.2 eV and 25%, with differences under 50% off and 85% right in sign). RPBE met it. Trends between faces are barely tested. No measured case had a halogen, a precursor or a large ligand, or was on Mo or a silicide.", "A random 162 steps were searched again on PET-MAD alone, about three times as hard and from another seed. In rev-vdW-DF2 its top was over 0.1 eV lower (about 14% of a typical barrier) in 24, and that much higher in 11. Only 10 of the lower ones were converged saddles that lead to the products, and those were at most 0.5 eV lower.", "As a test of the program alone, VASP made r²SCAN+rVV10 single points on the same structures for 1099 steps of smaller fragments without spin. Its barriers differed from our DFT code's by a mean 0.004 eV (0.6% of their mean size), and by at most 0.03."], "outcome": "The top is a saddle that was converged on DFT's forces, with a negative curvature along its mode. DFT relaxations from its two sides gave the structures before and after it. Those could stop at 0.05 eV/Å, so either may be a shelf and no true minimum.", "top_above_the_reactants_eV": {"rev-vdW-DF2": 1.02, "r²SCAN+rVV10": 1.09, "optB88-vdW": 1.07, "RPBE": 1.08, "range": "0.07 eV, 7% of their mean size (0.07 eV without RPBE)"}, "top_above_the_free_molecule_eV": {"rev-vdW-DF2": -1.45, "r²SCAN+rVV10": -1.78, "optB88-vdW": -1.36, "RPBE": -0.62, "range": "1.16 eV, 89% of their mean size (0.42 eV without RPBE)", "signs": "agree"}, "reaction_energy_eV": {"rev-vdW-DF2": 0.32, "r²SCAN+rVV10": 0.29, "optB88-vdW": 0.31, "RPBE": 0.37, "range": "0.08 eV, 25% of their mean size (0.03 eV without RPBE)", "signs": "agree"}, "rates": {"about": "By transition-state theory, at kT/h over the highest in free energy of the top and the two sides, with no tunnelling, diffusion or count of equivalent paths. Where two fragments meet, a constant is per site, and is to be multiplied by both coverages. The adsorbate's atoms vibrate harmonically on a rigid slab, with imaginary modes and those under 50 cm⁻¹ raised to that, which understates the entropy of what is loosely bound.", "°C": [200, 300, 400], "forward": {"rev-vdW-DF2_zero_point_change_to_the_top_eV": -0.17, "rev-vdW-DF2_prefactor_over_the_top_at_300_°C_per_s": "1.5e+13", "log10_rate_constant_per_s": {"rev-vdW-DF2": [4.0, 5.7, 6.9], "r²SCAN+rVV10": [3.3, 5.1, 6.4], "optB88-vdW": [3.5, 5.3, 6.6], "RPBE": [3.4, 5.2, 6.4], "range": [0.7, 0.6, 0.5], "range_without_RPBE": [0.7, 0.6, 0.5]}}, "backward": {"rev-vdW-DF2_zero_point_change_to_the_top_eV": -0.04, "rev-vdW-DF2_prefactor_over_the_top_at_300_°C_per_s": "8.8e+12", "log10_rate_constant_per_s": {"rev-vdW-DF2": [5.8, 7.1, 8.0], "r²SCAN+rVV10": [4.8, 6.3, 7.3], "optB88-vdW": [5.2, 6.6, 7.6], "RPBE": [5.7, 7.0, 7.9], "range": [1.0, 0.8, 0.7], "range_without_RPBE": [1.0, 0.8, 0.7]}}, "from_the_gas": {"about": "Of an ideal gas that is trapped at every collision, and then either leaves or takes this step, on 15 sites a nm².", "collisions_per_site_and_s_at_10_Pa": [15000.0, 14000.0, 13000.0], "log10_chance_per_collision": {"rev-vdW-DF2": [0.0, 0.0, 0.0], "r²SCAN+rVV10": [0.0, 0.0, 0.0], "optB88-vdW": [0.0, 0.0, 0.0], "RPBE": [0.0, 0.0, -0.1], "range": [0.0, 0.0, 0.1], "range_without_RPBE": [0.0, 0.0, 0.0]}}}, "in_rev-vdW-DF2": {"apart": {"CH2NH*": "C to 1 Si; N to 1 Ni and 1 Si", "CHNH*": "C to 1 Ni and 1 Si; N to 1 Si", "H*": "H to 1 Si"}, "along_the_path": {"before": {"eV_against_the_top_on_the_structures_mesh": -0.77, "parting_C1–H3_Å": 1.1, "bonded": "C to 1 Si; N to 1 Si"}, "top": {"eV_against_the_top_on_the_structures_mesh": 0.0, "parting_C1–H3_Å": 1.75, "bonded": "C to 1 Ni and 1 Si; H to 1 Ni; N to 1 Si"}, "after": {"eV_against_the_top_on_the_structures_mesh": -0.39, "parting_C1–H3_Å": 2.54, "bonded": "C to 1 Ni and 1 Si; H to 2 Ni; N to 1 Si"}}, "at_the_top": {"bonds_to_the_slab_Å": {"C1–Si(s)": [1.9], "C1–Ni(s)": [2.2], "H3–Ni(s)": [1.52], "N4–Si(s)": [1.75]}, "own_bonds_Å": {"C1–H2": 1.1, "C1–N4": 1.4, "N4–H5": 1.02}, "bader_charge_e": -1.37, "bader_charges_e": {"C1": -0.28, "H2": 0.06, "H3": -0.09, "N4": -1.45, "H5": 0.38}, "work_function_eV": {"clean": 5.01, "with_it": 4.51}, "d_band_centre_of_the_bonded_atoms_when_clean_eV": -1.77, "largest_move_of_a_slab_atom_Å": 0.18, "wavenumbers_cm-1": "850i 163 252 347 382 499 586 636 901 1095 1177 1331 1806 3021 3438", "structure_Å": "C1 0.00 0.00 1.45; H2 0.36 -0.28 2.45; H3 1.20 1.26 1.27; N4 -1.14 0.81 1.46; H5 -1.48 1.10 2.38; Si(s) 0.15 -1.28 0.05; Ni(s) 1.63 0.46 0.05; Si(s) -2.01 1.28 0.01"}}, "notes": ["No barrier was sought between the gas and its adsorbed state."], "run_times": ["a search for a fragment's poses with the learned potential PET-MAD (85 atoms): 200 s on 16 vCPUs (AMD EPYC).", "a search for a step's saddles with the learned potential PET-MAD (85 atoms): 657 s on 16 vCPUs (Intel Xeon).", "rev-vdW-DF2 search for a saddle and its ends in our DFT code, with the learned potential PET-MAD choosing the steps (85 atoms): 730 s on 16 vCPUs (AMD EPYC).", "rev-vdW-DF2 relaxation of a slab in our DFT code (80 atoms): 40 s on 16 vCPUs (Intel Xeon).", "rev-vdW-DF2 single point on a slab in our DFT code, with a search for lower electronic states, 3 runs (80 to 85 atoms): 25 to 288 s each on 16 vCPUs (AMD EPYC, Intel Xeon).", "r²SCAN+rVV10 single point on a slab in our DFT code, with a search for lower electronic states, 2 runs (80 to 85 atoms): 243 to 289 s each on 16 vCPUs (AMD EPYC, Intel Xeon).", "optB88-vdW single point on a slab in our DFT code, with a search for lower electronic states, 2 runs (80 to 85 atoms): 48 to 131 s each on 16 vCPUs (Intel Xeon).", "RPBE single point on a slab in our DFT code, with a search for lower electronic states, 2 runs (80 to 85 atoms): 28 to 148 s each on 16 vCPUs (AMD EPYC, Intel Xeon).", "searches for saddles and their ends with a learned potential, and not DFT (85 atoms): 22 s on one shared H100.", "rev-vdW-DF2 force constants of an adsorbate by finite differences in our DFT code (85 atoms): 1,621 s on 16 vCPUs (Intel Xeon)."]}